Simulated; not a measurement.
{"formula": "Sr3NF3", "space_group": "Pm-3m", "property": "surface energy and band edges", "of": {"face": "(2 1 0)", "termination": "half a plane of SrF2, with Sr2NF at 1.15 Å beneath it as cut"}, "method": {"name": "r²SCAN on a slab, with HSE06 for the band edges that are marked so", "program": "dft", "known_error": "In our tests on ten faces, ionisation energies were on average 0.4 eV off in HSE06 and 0.8 in r²SCAN, and up to 1.1 and 1.7 too low (MgO), and seven faces' affinities 0.3 and 0.4 eV off on average, and up to 0.9 and 1.2; the surface energy is untested."}, "notes": ["The band edges are the crystal's own, and leave out the face's states in the gap.", "The cut leaves half of one plane on each side, and a face that ends in a whole plane can have very different values.", "The cut breaks 11.8 Sr–F (2.57 Å) and 5.1 Sr–N (2.57 Å) bonds per nm², for the two new faces together.", "The slab is bare and stoichiometric. A learned potential (PET-OMat) chose its cut and starting positions, from which r²SCAN relaxed it, with its middle held. A reconstruction may have been missed.", "The remaining notes are on the crystal's structure and ground state.", "The gap in r²SCAN is typically 20 to 30% too narrow, by our tests."], "structure": {"cell": {"a": 5.144}, "sites": [["Sr", "3c", 0, 0.5, 0.5], ["N", "1b", 0.5, 0.5, 0.5], ["F", "3d", 0.5, 0, 0]], "relaxed_in": "r²SCAN", "starting_structure": "a guess, made by putting other elements into another crystal's structure, and relaxing or resizing it with learned potentials", "slab": {"atoms": 112, "thickness_A": 18.4, "surface_cell": {"a": 10.29, "b": 11.5, "gamma": 90.0}}}, "values": {"surface_energy_J_per_m2": 0.78, "ionisation_energy_eV": 2.41, "electron_affinity_eV": 0.9, "ionisation_energy_hse06_eV": 2.79, "electron_affinity_hse06_eV": 0.53, "gap_at_face_eV": 0.78, "empty_surface_states_below_conduction_bottom_eV": 0.74, "tensile_surface_stress_averaged_over_directions_N_per_m": 0.2, "outer_atoms_move_out_from_slab_middle_A": {"Sr": -0.08, "F": {"least": -0.18, "greatest": 0.41}}}, "ground_state": {"method": "r²SCAN", "program": "dft", "energy_above_hull_meV_per_atom": 86, "magnetic_order": "none"}, "notes_on_the_results": {"notes": ["Another cut of this face gives 0.67 J/m², as the mean of its two sides.", "Another cut of this face gives 0.7 J/m², as the mean of its two sides."]}, "run_times": {"this_property": ["The learned potential PET-OMat, first guess at the structure, which DFT may not use (7 atoms): 11 s on 4 vCPUs (AMD EPYC).", "The learned potential PET-OMat, screening and relaxations of candidate slabs, 3 runs (at most 128 atoms): from 53 s (1 face) to 3.4 min (7 faces) on 16 vCPUs (AMD EPYC), summing to 5.3 min.", "r²SCAN single point, 14 runs: from 5 s (7 atoms, 80 k-points) to 78 s (35 atoms, 8 k-points, cell with vacuum) on 4 vCPUs (Intel Xeon), summing to 7.3 min.", "r²SCAN single point, 12 runs (cell with vacuum): from 28 s (35 atoms, 8 k-points) to 3.3 min (56 atoms, 55 k-points) on 16 vCPUs, summing to 14 min.", "r²SCAN relaxation in a fixed cell, 10 runs (cell with vacuum): from 12 s (28 atoms, 16 k-points, 5 steps) to 5.0 min (112 atoms, 6 k-points, 5 steps) on 16 vCPUs, summing to 13 min.", "r²SCAN single point with band energies, 5 runs (cell with vacuum): from 29 s (28 atoms, 36 k-points, bands at 17 k-points) to 5.7 min (112 atoms, 9 k-points, bands at 12 k-points) on 16 vCPUs (Intel Xeon), summing to 13 min.", "r²SCAN single point with band energies, 2 runs (7 atoms, bands at 1 k-point): 4 s (5×5×5 k-mesh) and 5 s (54 k-points) on 4 vCPUs (Intel Xeon).", "HSE06 single point, 6 runs: from 9 s (7 atoms, 5×5×5 k-mesh) to 8.0 min (70 atoms, 4 k-points, cell with vacuum) on 16 vCPUs, summing to 16 min.", "Together these used 17 vCPU-hours.", "These runs were for 5 cuts of its faces together."]}}